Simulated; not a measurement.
{"formula": "Ca2Ga3", "space_group": "Fdd2", "property": "orbital make-up of the electronic states", "method": {"name": "r²SCAN, with Löwdin's projections of the states", "program": "our DFT code", "known_error": "In our tests on 61 crystals, our DFT code and VASP agreed within 0.05 eV on a centre and 1 point on a share nine times in ten, but another choice of orbitals often changes a share by 10 to 60% of itself, and typically moves a centre by 0.1 eV, or by 0.3 for an early metal's d and 0.7 for a metal's p."}, "notes": ["Our DFT code projects the states on free atoms' orbitals, made orthogonal by Löwdin's method, and our own script averages over energy, so counts and shares are approximate.", "A shell's centre is the mean energy of the middle 80% of its filled states, over all its element's atoms, and its marks are the means around their 10% and 90% points. Its count includes its share of the bonds, so a formally empty shell has one too.", "Energies are from the Fermi level, and states are counted down to −17 eV. A shell may have gaps between its marks, so its centre is a mean and needn't be a level. Weight in a distant band can pull a mark far out, and the centre too.", "Densities of states are of both spins, and are converged to about 5%, except beside narrow peaks and in dips. Those at the Fermi level are averaged over about 0.1 eV, so beside a steep edge they take in its tail.", "The rest of the states lies in shells that aren't named, such as most elements' outer s, or in no orbital, as between the atoms. Most metals' empty p shells aren't projected on, so their neighbours' counts and shares take in part of that weight.", "The empty d shell of Ca is projected on for the shares, and not for the counts.", "The d shell of Ca is wide enough to take in part of the neighbours' states, so its weight at the Fermi level can be too high."], "values": {"filled_shells": {"Ga 4s": {"electrons_per_atom": 1.3, "centre_eV": -5.95, "lower_mark_eV": -8.9, "upper_mark_eV": -2.2}, "Ga 4p": {"electrons_per_atom": 2.6, "centre_eV": -2.32, "lower_mark_eV": -6.7, "upper_mark_eV": -0.4}}, "states_at_the_fermi_level_per_eV_per_atom": 0.36, "mean_states_per_eV_per_atom_in_ranges_from_the_fermi_level": {"−1.5 to 0 eV": 0.56, "−0.3 to 0 eV": 0.46, "0 to 0.3 eV": 0.3, "0 to 1.5 eV": 0.43}, "shares_at_the_fermi_level_percent": {"Ga 4p": 55, "Ca 3d": 35, "Ga 4s": 5, "the rest": 4}, "states_at_the_fermi_level_per_eV_per_atom_of_its_element": {"Ca 3d": 0.32, "Ga 4s": 0.031, "Ga 4p": 0.33}}, "structure": {"cell": {"a": 10.069, "b": 15.081, "c": 6.004}, "sites": [["Ca", "16b", 0.0804, 0.1979, 0], ["Ga", "8a", 0, 0, 0.2116], ["Ga", "16b", 0.0751, 0.1238, 0.5115]], "relaxed_in": "r²SCAN", "starting_structure": "a calculated one from the Alexandria database"}, "ground_state": {"method": "r²SCAN", "program": "our DFT code", "energy_above_hull_meV_per_atom": 55, "magnetic_order": "none"}, "notes_on_the_results": {"notes": ["Within 1.5 eV of the Fermi level the density of states, per eV and atom and averaged over about 0.1 eV, is highest (0.64) at +1.40 eV. Within 1.5 eV of the Fermi level it is lowest (0.21) at +0.35 eV."]}, "run_times": {"this_property": ["Our DFT code, r²SCAN single point with density of states, 2 runs (10 atoms, 7×7×7 k-mesh, 14×14×14 k-mesh for the density of states): 76 to 84 s each on 16 vCPUs (AMD EPYC).", "Of these, the runs added for the analysis of the shells (methods run: r²SCAN) used 20 vCPU-minutes.", "Of these, the runs added for the analysis of the Fermi level (methods run: r²SCAN) used 22 vCPU-minutes.", "A calculation may also rest on runs that weren't added for it."]}}